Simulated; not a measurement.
{"material": "ZrO2 with Ca on 3.12% of the cation sites and compensating vacancies on 1.56% of the O sites, as a (001) film at +1% biaxial strain", "series": ["Fluorite oxides with 1 Ca on cation sites and 1 anion vacancy, in a cell of 32 formula units, as a (001) film at +1% strain: the host changes", "ZrO2 with 1 X on cation sites and 1 anion vacancy, in a cell of 32 formula units, as a (001) film at +1% strain: the element X changes", "ZrO2 with 1 Ca on cation sites and 1 anion vacancy, in a cell of 32 formula units, as a (001) film: the strain changes"], "method": "Plane-wave PAW DFT in our DFT code, with static nuclei, in a neutral periodic cell of 32 formula units, Zr31CaO63. Structures were searched with the learned potential PET-MAD, which also proposed the steps, and relaxed on r²SCAN+rVV10's forces at the k-point (¼, ¼, ¼). Values in r²SCAN, PBEsol and LDA are each relaxed again in that functional, on its own lattice, and HSE06's are single points on the r²SCAN+rVV10 structures. Energies, gaps and charges are taken on four k-points that include Γ, after a search for lower electronic states, which also tries spin in the main method, and in the others if the gap is narrow. A gap is between the last filled and the first empty level there, a defect's included. The smooth cutoff is centred at 570 eV, or 510 eV in HSE06. The film is a bulk cell with no surfaces, whose plane is held at this strain from the same composition's stress-free polar phase (positive is tensile). It can stretch and shear out of that plane. The polar phase's long axis is a, its polar and spacer layers alternate along b, and its polar axis is c. Space groups are those of the pure oxides. The starting state was tested for a plateau by relaxing its atoms further, towards 0.001 eV/Å, and then its cell if they moved, and any fall of over 0.5 meV per formula unit was kept. The reversed states and any minimum on a route weren't tested so. The cations are in one fixed quasi-random arrangement. Coordinations are Hoppe's effective ones, with their weighted bond lengths. The dopants' and vacancies' sites aren't searched again in the reversed state, so it can differ in energy. Uniform reversal is a climbing elastic band on which the rows of anions along c are held in step, as is the ions' net shift along a and b. The atoms are otherwise free. A barrier is its top over the starting state. That top wasn't tested for a second unstable direction, so a lower way may lie beside it. The polarisation is half the charge that a reversal moves along c, by Berry phases. Those phases, and the images' and the reversed state's energies, are at (¼, ¼, ¼). The steepest slope is the field along c at which the band's own path would run downhill throughout. Nothing is relaxed in a field, so it only estimates the intrinsic coercive field. Real films switch by nuclei and moving walls, at lower fields. The free path holds no atoms, and its barrier depends on the cell's size. It was searched with PET-MAD, on which its way between the saddles rests. The other methods have only the saddle that is highest in the main one.", "known_errors": ["The checks against measurements give mean differences, for r²SCAN+rVV10 unless another method is named. Our marks were set beforehand. A value's is in brackets, and changes between compositions or stresses have to be within 50% of their size, with 80% going the right way.", "The polarisation by the tetragonal route, against spontaneous ones inferred from Y-doped HfO2 films: 12% off on 3 values (mark 20%). This met our marks.", "That polarisation, against √3 times the remanent one of (111) HfO2 films with Ce, Y or Zr: 2.1 times as large on 5 values (mark 20%); the changes are 46% off; 2 of 2 go the right way. This missed our marks. A remanent value counts only the part of a film that is polar and switches.", "The steepest slope of a uniform reversal's energy against its polarisation, on the route where it's least, against the coercive fields along c of (111) HfO2 films with Ce, Y or Zr: 7.7 times as large on 5 values (mark 50%). This missed our marks. Films switch by nuclei and moving walls.", "Barriers have no measured values. Other dopants weren't checked, nor the effects of vacancies or strain.", "VASP's r²SCAN+rVV10 differs by 4% on 22 barriers (of 74 meV per formula unit on average).", "In undoped crystals, on 24 barriers (of 106 meV per formula unit on average), the differences from the RPA are 5% for r²SCAN+rVV10, 7% for r²SCAN, 5% for PBEsol, 9% for LDA and 12% for HSE06.", "The free path is searched twice, the second time harder, and the lower sound one is kept. ", "Our DFT code warns that the Berry phases' mesh is coarse, but 2×2×4 k-points changed 15 polarisations by 0.3% at most.", "Another quasi-random arrangement of the dopants changed 48 uniform barriers by 11% on average, and 37 meV per formula unit at most."], "doubts": ["Some of these results are doubtful; see the notes after them."], "starting_state": {"r²SCAN+rVV10": {"a_b_c_A": [5.326, 5.115, 5.071], "volume_per_cation_site_A3": 34.54, "by_element": {"Ca": {"coordination": 6.0, "bond_A": 2.312, "bader_charge_e": 1.58}, "Zr": {"coordination": 6.6, "bond_A": 2.149, "bader_charge_e": 2.69}, "O": {"coordination": 3.4, "bond_A": 2.151, "bader_charge_e": -1.35}}, "mean_anion_shifts_from_fluorite_A": {"tetragonal_along_a": 0.358, "polar_along_c": 0.266, "antipolar_along_c": 0.262}, "mean_stress_in_the_plane_GPa": 4.1}, "gap_eV": {"r²SCAN+rVV10": 3.86, "HSE06": 5.0}}, "uniform_reversal": {"by the tetragonal structure": {"motion": "The threefold oxygens go back through their fluorite sites, and the same layers end polar.", "barrier_meV_per_formula_unit": {"r²SCAN+rVV10": 31.2, "PBEsol": 33.4, "LDA": 30.9, "HSE06": 30.2}, "polarisation_uC_per_cm2": {"r²SCAN+rVV10": 45.3, "r²SCAN": 43.1, "PBEsol": 46.2, "LDA": 48.6}, "steepest_slope_as_a_field_there_and_back_MV_per_cm": {"r²SCAN+rVV10": [7.7, 5.6], "PBEsol": [8.1, 6.1], "LDA": [7.8, 6.0]}, "reversed_state's_energy_meV_per_formula_unit": {"r²SCAN+rVV10": 12.3, "r²SCAN": 11.5, "PBEsol": 11.1, "LDA": 11.6}, "no_field": "In r²SCAN the band takes another way, or is too irregular for one.", "r²SCAN+rVV10": {"tetragonal_minimum": "yes", "anions'_mean_travel_against_the_cations_A": 0.513, "effective_charge_of_an_anion_over_that_travel_e": -1.93, "images": {"charge_switched_uC_per_cm2": [0.0, 6.3, 12.8, 20.1, 29.0, 36.0, 45.6, 54.8, 64.2, 71.5, 78.2, 84.4, 90.5], "energy_meV_per_formula_unit": [0.0, 4.7, 15.2, 25.5, 30.0, 28.1, 25.6, 28.6, 31.1, 29.1, 23.3, 15.9, 12.3], "largest_force_left_eV_per_A": 0.03}}, "top": {"r²SCAN+rVV10": {"a_b_c_A": [5.326, 5.115, 5.08], "angles_deg": [90.6, 89.3, 90.0], "volume_per_cation_site_A3": 34.59, "by_element": {"Ca": {"coordination": 6.4, "bond_A": 2.324, "bader_charge_e": 1.59}, "Zr": {"coordination": 6.1, "bond_A": 2.136, "bader_charge_e": 2.69}, "O": {"coordination": 3.1, "bond_A": 2.14, "bader_charge_e": -1.35}}, "mean_anion_shifts_from_fluorite_A": {"tetragonal_along_a": 0.315, "polar_along_c": -0.093, "antipolar_along_c": -0.088}, "mean_stress_in_the_plane_GPa": 3.6}, "gap_eV": {"r²SCAN+rVV10": 4.28, "HSE06": 5.41}}}, "with the layers changing roles": {"motion": "The spacer layers turn polar as the polar ones turn into spacers. Halfway is the Pbcn structure, or the tetragonal one where the antipolar shift vanishes.", "barrier_meV_per_formula_unit": {"r²SCAN+rVV10": 38.1, "LDA": 40.5, "HSE06": 32.4}, "polarisation_uC_per_cm2": {"r²SCAN+rVV10": 45.8, "r²SCAN": 43.5, "PBEsol": 46.6, "LDA": 49.1}, "steepest_slope_as_a_field_there_and_back_MV_per_cm": {"r²SCAN+rVV10": [7.6, 6.7], "LDA": [7.7, 7.0]}, "reversed_state's_energy_meV_per_formula_unit": {"r²SCAN+rVV10": 14.8, "r²SCAN": 13.8, "PBEsol": 15.1, "LDA": 17.0}, "no_field": "In r²SCAN and PBEsol the band takes another way, or is too irregular for one.", "antipolar_shift_near_halfway_A": {"r²SCAN+rVV10": 0.01, "r²SCAN": 0.18, "PBEsol": 0.17, "LDA": 0.02}, "r²SCAN+rVV10": {"anions'_mean_travel_against_the_cations_A": 0.519, "effective_charge_of_an_anion_over_that_travel_e": -1.93, "images": {"charge_switched_uC_per_cm2": [0.0, 10.3, 20.9, 30.9, 39.0, 45.4, 46.4, 46.0, 50.6, 58.0, 65.9, 79.7, 91.6], "energy_meV_per_formula_unit": [0.0, 10.6, 26.5, 31.8, 29.9, 28.6, 29.0, 29.5, 31.7, 35.5, 38.1, 27.3, 14.8], "largest_force_left_eV_per_A": 0.04}}, "top": {"r²SCAN+rVV10": {"a_b_c_A": [5.326, 5.115, 5.093], "angles_deg": [90.4, 87.9, 90.0], "volume_per_cation_site_A3": 34.67, "by_element": {"Ca": {"coordination": 6.0, "bond_A": 2.307, "bader_charge_e": 1.58}, "Zr": {"coordination": 6.1, "bond_A": 2.13, "bader_charge_e": 2.69}, "O": {"coordination": 3.1, "bond_A": 2.135, "bader_charge_e": -1.35}}, "mean_anion_shifts_from_fluorite_A": {"tetragonal_along_a": 0.329, "polar_along_c": -0.102, "antipolar_along_c": 0.13}, "mean_stress_in_the_plane_GPa": 2.6}, "gap_eV": {"r²SCAN+rVV10": 4.18, "HSE06": 5.3}}}, "across the cation planes": {"motion": "The threefold oxygens go on through a plane of cations, by the Pbcm structure. That moves charge the opposite way to the other two routes.", "barrier_meV_per_formula_unit": {"r²SCAN+rVV10": 135.5, "r²SCAN": 149.9, "PBEsol": 139.0, "LDA": 132.4, "HSE06": 170.5}, "polarisation_uC_per_cm2": {"r²SCAN+rVV10": 66.4, "r²SCAN": 68.1, "PBEsol": 66.2, "LDA": 65.5}, "steepest_slope_as_a_field_there_and_back_MV_per_cm": {"r²SCAN+rVV10": [14.6, 14.5], "r²SCAN": [15.5, 15.5], "PBEsol": [15.1, 15.0], "LDA": [15.2, 15.2]}, "reversed_state's_energy_meV_per_formula_unit": {"r²SCAN+rVV10": 0.0, "r²SCAN": 0.0, "PBEsol": -0.1, "LDA": -0.1}, "r²SCAN+rVV10": {"anions'_mean_travel_against_the_cations_A": 0.716, "effective_charge_of_an_anion_over_that_travel_e": -2.03, "images": {"charge_switched_uC_per_cm2": [0.0, 8.4, 18.5, 31.9, 48.3, 66.4, 84.6, 101.0, 114.4, 124.6, 132.9], "energy_meV_per_formula_unit": [0.0, 8.0, 33.6, 75.4, 116.9, 135.2, 116.9, 75.3, 33.6, 7.8, 0.0], "largest_force_left_eV_per_A": 0.08}}, "top": {"r²SCAN+rVV10": {"a_b_c_A": [5.326, 5.115, 4.931], "volume_per_cation_site_A3": 33.58, "by_element": {"Ca": {"coordination": 5.4, "bond_A": 2.293, "bader_charge_e": 1.58}, "Zr": {"coordination": 6.2, "bond_A": 2.14, "bader_charge_e": 2.67}, "O": {"coordination": 3.1, "bond_A": 2.13, "bader_charge_e": -1.34}}, "mean_anion_shifts_from_fluorite_A": {"tetragonal_along_a": 0.357, "polar_along_c": 0.606, "antipolar_along_c": 0.606}, "mean_stress_in_the_plane_GPa": 4.6}, "gap_eV": {"r²SCAN+rVV10": 3.53, "HSE06": 4.64}}}}, "easiest_uniform_route": {"r²SCAN+rVV10": "by the tetragonal structure", "LDA": "by the tetragonal structure", "HSE06": "by the tetragonal structure"}, "lowest_free_path_found": {"search": "PET-MAD relaxed 14 paths, towards 3 reversed states. The one that was kept, by its r²SCAN+rVV10 top, began as the route with the layers changing roles, taken as a moving front. It has 3 high summits in PET-MAD, of which r²SCAN+rVV10 refined 1.", "barrier_meV_per_formula_unit": {"r²SCAN+rVV10": 27.7, "r²SCAN": 18.3, "PBEsol": 19.2, "LDA": 29.1}, "r²SCAN+rVV10": {"barrier_eV_per_cell": 0.89, "barrier_over_the_lowest_uniform_one": 0.89, "rows_of_oxygen_at_the_top": {"under a fifth of the way": 0, "on their way": 11, "over four fifths of the way": 5}}, "top": {"r²SCAN+rVV10": {"a_b_c_A": [5.326, 5.115, 5.134], "angles_deg": [90.1, 85.3, 90.0], "volume_per_cation_site_A3": 34.85, "by_element": {"Ca": {"coordination": 5.9, "bond_A": 2.302, "bader_charge_e": 1.58}, "Zr": {"coordination": 6.4, "bond_A": 2.132, "bader_charge_e": 2.68}, "O": {"coordination": 3.3, "bond_A": 2.138, "bader_charge_e": -1.35}}, "mean_anion_shifts_from_fluorite_A": {"tetragonal_along_a": 0.37, "polar_along_c": -0.117, "antipolar_along_c": 0.236}, "mean_stress_in_the_plane_GPa": 0.5}, "gap_eV": {"r²SCAN+rVV10": 3.94, "HSE06": 5.07}}}, "changes": {"from": "ZrO2 with Ca on 3.12% of the cation sites and compensating vacancies on 1.56% of the O sites, as a (001) film at 0% biaxial strain", "the barrier to uniform reversal by the tetragonal structure, in meV per formula unit": {"r²SCAN+rVV10": -1.6, "PBEsol": 1.0, "LDA": 1.4, "HSE06": -1.3, "methods_agree_on_the_sign": "too close to tell among these, but there is no value in r²SCAN"}, "the barrier to uniform reversal with the layers changing roles, in meV per formula unit": {"r²SCAN+rVV10": -3.8, "LDA": 0.0, "HSE06": -7.4, "methods_agree_on_the_sign": "too close to tell among these, but there is no value in r²SCAN and PBEsol"}, "the barrier to uniform reversal across the cation planes, in meV per formula unit": {"r²SCAN+rVV10": 1.5, "r²SCAN": 3.9, "PBEsol": 0.7, "LDA": -3.6, "HSE06": 4.8, "methods_agree_on_the_sign": "no"}, "the barrier on the lowest free path found, in meV per formula unit": {"r²SCAN+rVV10": -0.3, "r²SCAN": -10.0, "PBEsol": -9.0, "LDA": 5.9, "methods_agree_on_the_sign": "no", "note": "The two paths lead to different reversed states, by different routes, which the methods can rank differently."}, "the polarisation that reverses by the tetragonal structure, in μC/cm²": {"r²SCAN+rVV10": -3.3, "r²SCAN": -3.7, "PBEsol": -3.2, "LDA": -2.4, "methods_agree_on_the_sign": "yes"}, "the polarisation that reverses across the cation planes, in μC/cm²": {"r²SCAN+rVV10": 1.1, "r²SCAN": 1.6, "PBEsol": 1.0, "LDA": 0.1, "methods_agree_on_the_sign": "too close to tell"}}, "r²SCAN+rVV10_structure_at_the_top_by_the_tetragonal_structure": {"cell_A": [[10.651, 0.0, 0.0], [0.0, 10.231, 0.0], [0.132, -0.1, 10.159]], "fractional_positions": {"Ca": "0.9977 0.0052 0.0256", "Zr": "0.9953 0.0024 0.5263; 0.0043 0.2385 0.2706; 0.0096 0.2449 0.7757; 0.9958 0.5035 0.0255; 0.9945 0.4891 0.5117; 0.0071 0.7480 0.2746; 0.0219 0.7317 0.7580; 0.2516 0.0016 0.2693; 0.2583 0.0107 0.7794; 0.2404 0.2484 0.0234; 0.2422 0.2505 0.5240; 0.2526 0.5049 0.2763; 0.2650 0.5095 0.7813; 0.2369 0.7507 0.0268; 0.2496 0.7580 0.5219; 0.4946 0.0030 0.0253; 0.4909 0.0059 0.5246; 0.5001 0.2452 0.2724; 0.5099 0.2535 0.7746; 0.4918 0.5068 0.0295; 0.4905 0.5004 0.5202; 0.5064 0.7450 0.2804; 0.5177 0.7479 0.7761; 0.7519 0.0037 0.2693; 0.7443 0.0144 0.7636; 0.7420 0.2432 0.0237; 0.7429 0.2550 0.5155; 0.7541 0.5020 0.2733; 0.7644 0.5088 0.7749; 0.7400 0.7441 0.0326; 0.7533 0.7549 0.5234", "O": "0.1481 0.1246 0.1526; 0.0969 0.1182 0.3979; 0.1506 0.1151 0.6435; 0.1146 0.1294 0.8915; 0.0806 0.3605 0.1287; 0.1527 0.3684 0.3835; 0.0842 0.3575 0.6269; 0.1678 0.3704 0.8811; 0.1462 0.6121 0.1447; 0.1006 0.6195 0.3970; 0.1602 0.6241 0.6507; 0.1102 0.6187 0.8977; 0.1000 0.8565 0.1412; 0.1604 0.8665 0.3823; 0.0928 0.8603 0.6237; 0.1518 0.8666 0.8773; 0.3948 0.1337 0.1452; 0.3465 0.1294 0.3956; 0.3992 0.1404 0.6456; 0.3574 0.1393 0.8972; 0.3337 0.3924 0.1271; 0.4032 0.3840 0.3796; 0.3334 0.3945 0.6271; 0.4192 0.3983 0.8759; 0.3947 0.6364 0.1507; 0.3512 0.6296 0.3983; 0.4115 0.6383 0.6471; 0.3596 0.6416 0.8992; 0.3400 0.8924 0.1233; 0.4076 0.8829 0.3845; 0.3399 0.8954 0.6295; 0.4192 0.8949 0.8732; 0.6413 0.1135 0.1434; 0.5964 0.1199 0.3929; 0.6459 0.1305 0.6417; 0.6016 0.1209 0.8938; 0.5822 0.3586 0.1260; 0.6523 0.3666 0.3785; 0.5865 0.3730 0.6303; 0.6720 0.3615 0.8740; 0.6420 0.6153 0.1532; 0.6018 0.6219 0.4038; 0.6637 0.6346 0.6559; 0.6092 0.6195 0.9029; 0.5866 0.8610 0.1337; 0.6603 0.8655 0.3852; 0.5971 0.8802 0.6388; 0.6796 0.8690 0.8872; 0.8805 0.1440 0.1565; 0.8465 0.1187 0.4053; 0.8985 0.1294 0.6496; 0.8513 0.1242 0.8940; 0.8296 0.3981 0.1162; 0.8997 0.3749 0.3763; 0.8341 0.3888 0.6244; 0.9200 0.3982 0.8707; 0.8961 0.6319 0.1496; 0.8491 0.6226 0.4007; 0.9120 0.6197 0.6434; 0.8631 0.6569 0.8924; 0.8388 0.8824 0.1313; 0.9064 0.8741 0.3947; 0.8521 0.8760 0.6593"}}, "notes_on_the_results": {"doubts": ["In r²SCAN the band by the tetragonal structure settled on another way than in r²SCAN+rVV10, so its top (31.7 meV per formula unit) isn't counted as this route's barrier.", "In r²SCAN the band with the layers changing roles settled on another way than in r²SCAN+rVV10, so its top (31.2 meV per formula unit) isn't counted as this route's barrier.", "In PBEsol the band with the layers changing roles settled on another way than in r²SCAN+rVV10, so its top (32.9 meV per formula unit) isn't counted as this route's barrier.", "The structure found as the free path's top lies no higher than an end of its path in HSE06 (10.5 meV per formula unit), so it's no top there, and isn't given as a barrier."]}, "run_times": ["tighter r²SCAN+rVV10 relaxations of the phases in our DFT code, 6 runs (95 atoms): 50 to 77 s each on 8 vCPUs (AMD EPYC, Intel Xeon).", "one route's r²SCAN+rVV10 relaxations and elastic bands in our DFT code, with starts and steps from PET-MAD, 3 runs (95 atoms): 630 to 855 s each on 8 vCPUs (AMD EPYC, Intel Xeon).", "a search for paths with PET-MAD, and its r²SCAN+rVV10 saddles in our DFT code, 2 runs (95 atoms): 1,158 to 1,818 s each on 16 vCPUs (AMD EPYC, Intel Xeon).", "r²SCAN+rVV10 single points in our DFT code, with a search for lower electronic states and Bader charges (95 atoms): 1,219 s on 8 vCPUs (AMD EPYC).", "the phases, bands and saddle relaxed again in r²SCAN, in our DFT code, with steps from PET-MAD (95 atoms): 8,915 s on 8 vCPUs (Intel Xeon).", "tighter r²SCAN relaxations of the phases in our DFT code (95 atoms): 569 s on 8 vCPUs (Intel Xeon).", "r²SCAN single points in our DFT code, with a search for lower electronic states (95 atoms): 1,124 s on 8 vCPUs (Intel Xeon).", "the phases, bands and saddle relaxed again in PBEsol, in our DFT code, with steps from PET-MAD (95 atoms): 1,984 s on 8 vCPUs (Intel Xeon).", "tighter PBEsol relaxations of the phases in our DFT code (95 atoms): 191 s on 8 vCPUs (Intel Xeon).", "PBEsol single points in our DFT code, with a search for lower electronic states (95 atoms): 209 s on 8 vCPUs (Intel Xeon).", "the phases, bands and saddle relaxed again in LDA, in our DFT code, with steps from PET-MAD (95 atoms): 1,139 s on 8 vCPUs (AMD EPYC).", "tighter LDA relaxations of the phases in our DFT code (95 atoms): 212 s on 8 vCPUs (Intel Xeon).", "LDA single points in our DFT code, with a search for lower electronic states (95 atoms): 192 s on 8 vCPUs (Intel Xeon).", "HSE06 single points in our DFT code, with a search for lower electronic states (95 atoms): 1,787 s on 16 vCPUs (AMD EPYC).", "r²SCAN+rVV10 single points in our DFT code, with a search for lower electronic states and Berry phases (95 atoms): 990 s on 16 vCPUs (Intel Xeon).", "r²SCAN single points in our DFT code, with a search for lower electronic states and Berry phases (95 atoms): 5,851 s on 8 vCPUs (Intel Xeon).", "PBEsol single points in our DFT code, with a search for lower electronic states and Berry phases (95 atoms): 465 s on 8 vCPUs (Intel Xeon).", "LDA single points in our DFT code, with a search for lower electronic states and Berry phases (95 atoms): 588 s on 8 vCPUs (Intel Xeon).", "HSE06 single points in our DFT code, with a search for lower electronic states (95 atoms): 12 s on one H100."]}